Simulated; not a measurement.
{"formula": "Pb7Bi4Se13", "space_group": "C2/m", "property": "relaxed structure and ground state", "method": {"name": "MS2", "program": "VASP 6.6.1", "in_general": "The crystal is relaxed with density functional theory in VASP, a plane-wave PAW code, using MS2, a meta-GGA functional, with spin. DFT starts from a learned potential's guess (PET-MAD or PET-OMat) where that lies near the starting structure, and from the starting structure too where the guess goes far. A few collinear magnetic orders are tried wherever a moment survives, and the relaxation keeps the starting symmetry unless such an order lowers it. All this is at 0 K, for perfectly ordered crystals, without zero-point energy, spin–orbit coupling, a Hubbard U or long-range dispersion forces. VASP gives the energies, forces and stresses, and our own optimiser moves the atoms and the cell, with the stress corrected for the finite cutoff. In our tests, runs on one structure settled in states up to 0.17 eV per atom apart, and volumes were up to 8% too small.", "caveats": ["Spin–orbit coupling, which is left out, may narrow or close this gap. In our tests on 266 insulators with bismuth, pooled over methods from PBE and r²SCAN to hybrids and G₀W₀, it took 0.45 eV off the gap in the median, and up to 1.7.", "The real crystal has Pb and Bi partly mixed. This is an ordered model of it."]}, "structure": {"cell": {"a": 14.052, "b": 4.215, "c": 23.658, "beta": 96.74}, "sites": [["Pb", "2a", 0, 0, 0], ["Pb", "4i", 0.147, 0, 0.5413], ["Pb", "4i", 0.2616, 0, 0.2857], ["Pb", "4i", 0.4797, 0, 0.1629], ["Bi", "4i", 0.2571, 0, 0.9138], ["Bi", "4i", 0.4408, 0, 0.6232], ["Se", "2d", 0, 0.5, 0.5], ["Se", "4i", 0.0785, 0, 0.6518], ["Se", "4i", 0.12, 0, 0.1175], ["Se", "4i", 0.152, 0, 0.8069], ["Se", "4i", 0.2075, 0, 0.4091], ["Se", "4i", 0.3671, 0, 0.0402], ["Se", "4i", 0.3832, 0, 0.7312]], "relaxed_in": "MS2", "starting_structure": "a calculated one from the Materials Project", "before_relaxation": {"space_group": "C2/m", "cell": {"a": 14.303, "b": 4.3, "c": 23.938, "beta": 97.31}, "sites": [["Pb", "2a", 0, 0, 0], ["Pb", "4i", 0.1465, 0, 0.542], ["Pb", "4i", 0.2673, 0, 0.2819], ["Pb", "4i", 0.4892, 0, 0.1632], ["Bi", "4i", 0.2515, 0, 0.9133], ["Bi", "4i", 0.4385, 0, 0.6227], ["Se", "2d", 0, 0.5, 0.5], ["Se", "4i", 0.0767, 0, 0.6525], ["Se", "4i", 0.1264, 0, 0.1182], ["Se", "4i", 0.1423, 0, 0.8068], ["Se", "4i", 0.2078, 0, 0.4104], ["Se", "4i", 0.3684, 0, 0.0399], ["Se", "4i", 0.3769, 0, 0.7303]]}}, "values": {"volume_Å3_per_atom": 28.99, "density_g_per_cm3": 7.91, "formation_energy_eV_per_atom": -0.443, "band_gap_eV": 0.65, "least_direct_gap_eV": 0.65, "magnetic_order": "none"}, "notes_on_the_results": {"notes": ["Relaxed Pb₇Bi₄Se₁₃: space group C2/m, 24 atoms in the primitive cell, 28.99 Å³ per atom, 7.91 g/cm³", "Neighbours: Pb1, Pb2 and Pb4 have 6 Se at 2.89 to 3.34 Å [PbSe₆ octahedron, uneven bonds, angles 84 to 99°]. Pb3 has 7 Se at 2.92 to 3.37 Å. Bi1 and Bi2 have 6 Se at 2.77 to 3.20 Å [BiSe₆ octahedron, uneven bonds, angles 84 to 94°]. Se1 has 4 Pb at 3.03 Å and 2 Bi at 3.12 Å. Se2 has 2 Bi at 2.89 Å and 3 Pb (1 at 2.89 and 2 at 3.30 Å). Se3 has 2 Bi at 2.88 Å and 3 Pb (1 at 3.08 and 2 at 3.16 Å). Se4 has 1 Bi at 2.78 Å and 4 Pb (2 at 2.95 and 2 at 3.37 Å). Se5 has 2 Bi at 3.00 Å and 4 Pb (2 at 3.07, 1 at 3.10 and 1 at 3.34 Å). Se6 has 3 Bi (2 at 3.02 and 1 at 3.20 Å) and 3 Pb (2 at 3.04 and 1 at 3.14 Å). Se7 has 1 Bi at 2.77 Å and 3 Pb (2 at 2.92 and 1 at 2.98 Å).", "DFT ends in this structure both from the starting structure and from a learned potential's guess.", "Formation energy: −0.443 eV per atom, from fcc Pb (space group Fm-3m), rhombohedral Bi (space group R-3m) and trigonal Se (space group P3_121).", "Magnetism: no moments survive from a start with parallel spins.", "Band gap (MS2): 0.65 eV, direct, at the zone-boundary point k = (1, 0, −0.5). Spin–orbit coupling, which is left out, may narrow or close this gap. In our tests on 266 insulators with bismuth, pooled over methods from PBE and r²SCAN to hybrids and G₀W₀, it took 0.45 eV off the gap in the median, and up to 1.7. Here k is in the reciprocal axes of the conventional cell."]}, "run_times": {"this_calculation": ["The learned potential PET-MAD, first guess at the structure, which DFT may not use (24 atoms): 15 s on 4 vCPUs (AMD EPYC).", "VASP, MS2 single point, 3 runs (24 atoms): from 4.5 min (12 k-points, spin-polarised, light settings) to 9.8 min (40 k-points) on 16 vCPUs, summing to 22 min.", "The learned potential PET-OMat, finite-difference Hessian to precondition DFT's relaxation, 3 runs (24 atoms): 12 to 15 s each on 4 vCPUs (AMD EPYC), summing to 42 s.", "VASP, MS2 relaxation, 3 runs (24 atoms): from 9.5 min (12 k-points, 5 steps) to 14 min (20 k-points, 4 steps) on 16 vCPUs (Intel Xeon), summing to 37 min.", "VASP, MS2 single point with band energies (24 atoms, 40 k-points, bands at 159 k-points): 1.8 h on 16 vCPUs (AMD EPYC).", "Together these used 45 vCPU-hours."]}}